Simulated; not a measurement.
{"material": "MgCl₂ on H-MoTe₂, antiparallel", "series": ["One layer on H-MoTe₂, antiparallel, on a common lattice: the upper layer changes", "MgCl₂ on one layer, antiparallel, on a common lattice: the lower layer changes"], "method": "Plane-wave PAW DFT in VASP, with static nuclei and a dipole correction, for a free-standing stack. It's relaxed in r²SCAN+rVV10 at 380 eV and 12×12 k-points, and again in each of rev-vdW-DF2, optB86b-vdW and LDA, on that method's own lattice. The layers are strained to one lattice, at which their tensions cancel, so there is no moiré. HSE06-D3(BJ) gives single points on the r²SCAN+rVV10 structures, at 350 eV and 9×9 k-points. Levels are generalised Kohn–Sham ones, on the mesh and the lines of symmetry, or for HSE06 on its mesh and at the main method's edges and valleys. Spin–orbit coupling is left out unless it's named, and starts with spin were tried in r²SCAN+rVV10. Each layer's type of structure is assumed, and it may never have been made in that form. The whole upper layer is shifted along the cell's long diagonal, and at each shift only its mean place in the plane is held. Each stacking keeps its symmetry, which in the hollows is threefold. Barriers and stresses are read from a Fourier series through those energies and slopes. Real bilayers switch by moving their walls, so the barrier gives no coercive field. The FFT grids are set by hand, so that compared runs share them, and VASP warns wherever one is under its accurate size.", "definitions": "In the eclipsed stacking the facing anions lie over each other, and the hollow ones are a third and two thirds of the cell's long diagonal from it. A stacking's letters are its planes' sites from the bottom, with capitals for the anions and a space between layers. Two layers are parallel if the sites run the same way from the first plane of each to its second. The binding energy is against the layers alone on the same lattice, per area of one interface, and a spacing is between the facing planes of atoms. The potential's step is the electrostatic potential in the vacuum above less that below, and so is positive where the dipole points up. An electron's vacuum level is that much higher below than above. The polarisation is the dipole per area, which is ε₀ times the step. The moved electrons are those that cross the middle of a gap as the layers are put together.", "known_errors": ["Against measurements, r²SCAN+rVV10's mean absolute error, as a share of their mean, is 16% for the steps of BN's and four dichalcogenides' parallel stacks of 2 to 6 layers (chiefly Wang et al., arXiv:2108.07659, and Cao et al., arXiv:2407.20303; 14 values, mostly too low; 18% in changes between like cases, with 13 of 16 the right way; mark met); 2.8% for a BN bilayer's steps up to 1.7 GPa (arXiv:2609.30491; 5 values, mostly too high; 13% in changes between like cases, with 10 of 10 the right way; mark met); 6% for the splittings at K between the layers of WSe₂ (2 values; 36% in changes between like cases, with 1 of 1 the right way; mark met); 7% for bilayers' shear modes (10 values, mostly too low; 29% in changes between like cases, with 4 of 4 the right way; mark met); 6% for their breathing modes (7 values, mostly too low; 48% in changes between like cases, with 5 of 5 the right way; mark met); 51% for a shear wall's width in WS₂ (Weston et al., arXiv:1911.12664, who don't define it; 1 value, too high; mark missed); 0.3% for hexagonal layers' lattice constants, against their bulk crystals' (11 values, mostly too high; 2.2% in changes between like cases, with 53 of 53 the right way; mark met); 1.6% for the distances between layers' middles, against their bulk crystals' (13 values, mostly too high; 3.4% in changes between like cases, with 67 of 67 the right way; mark met). The marks are our own, and were set beforehand.", "Barriers and binding energies weren't checked against measurements. In an early sample of these bilayers, the bridge's energy differs from the RPA's by 6% (40 cases, and 30% at worst) in r²SCAN+rVV10, and by 77% (40 cases, mostly above, and 124% at worst) in HSE06-D3(BJ). Neither the RPA nor HSE06-D3(BJ) has its own spacings, on which that energy depends steeply.", "The LDA has no long-range dispersion. Its binding energies in an early sample of bilayers differ from r²SCAN+rVV10's by 34% (144 cases, mostly below, and 50% at worst).", "In an early sample, Quantum ESPRESSO differs from VASP by 7% (47 cases, mostly below, and at worst −9.9 against +1.9 mV) in the step, and 11% (56 cases, mostly below, and 18% at worst) in the bridge's energy. Each such percentage is the sum of the differences' sizes over the sum of the values'. A later case can differ by more than the sample's worst.", "A Janus layer's own step differs between the codes through Quantum ESPRESSO's potentials, which were made for PBE. In one MoSSe layer its step is 11% under VASP's with PseudoDojo's and 5% over with SG15's, while harder potentials move VASP's by under 2%.", "Band edges and gaps weren't checked against measurements. These methods' gaps, HSE06's included, are usually under a free layer's quasiparticle gap."], "layers_from_the_bottom": [{"layer": "H-MoTe₂", "structure": "trigonal prismatic (H)", "r²SCAN+rVV10": {"own_lattice_constant_A": 3.536, "strain_percent": 0.72, "size_of_its_own_step_V": 0.0}}, {"layer": "MgCl₂", "structure": "octahedral (T)", "r²SCAN+rVV10": {"own_lattice_constant_A": 3.613, "strain_percent": -1.41, "size_of_its_own_step_V": 0.0}}], "symmetry": "The two hollow stackings aren't related by symmetry, so they can differ in energy, and their dipoles needn't be opposite.", "lattice_constant_A": {"r²SCAN+rVV10": 3.562, "rev-vdW-DF2": 3.558, "optB86b-vdW": 3.553, "LDA": 3.495}, "binding_energy_in_the_lower_hollow_meV_per_A2": {"r²SCAN+rVV10": 14.11, "LDA": 7.88}, "stackings": {"first hollow": {"sites": "AbA BaC", "spacing_A": {"r²SCAN+rVV10": 3.461, "rev-vdW-DF2": 3.416, "optB86b-vdW": 3.417, "LDA": 3.312}, "potential's_step_mV": {"r²SCAN+rVV10": 150.5, "rev-vdW-DF2": 167.2, "optB86b-vdW": 166.3, "LDA": 173.4, "HSE06-D3(BJ)": 130.5}, "upward_force_left_on_the_upper_layer_eV_per_A_per_cell": {"HSE06-D3(BJ)": -0.082}, "electrons_moved_up_1e12_per_cm2": {"r²SCAN+rVV10": [-3.38]}, "shear_mode_of_rigid_layers_per_cm": {"r²SCAN+rVV10": 16.7, "rev-vdW-DF2": 16.5, "optB86b-vdW": 16.5, "LDA": 17.5}, "breathing_mode_of_rigid_layers_per_cm": {"r²SCAN+rVV10": 34.2, "rev-vdW-DF2": 34.4, "optB86b-vdW": 34.6, "LDA": 34.0}, "gap_eV": {"r²SCAN+rVV10": 1.127, "rev-vdW-DF2": 1.068, "rev-vdW-DF2 with spin–orbit coupling": 0.935, "optB86b-vdW": 1.078, "LDA": 1.18, "HSE06": 1.449}, "valence_and_conduction_edges_against_the_vacuum_above_eV": {"r²SCAN+rVV10": [-4.958, -3.831], "rev-vdW-DF2": [-4.968, -3.9], "rev-vdW-DF2 with spin–orbit coupling": [-4.836, -3.901], "optB86b-vdW": [-4.918, -3.84], "LDA": [-5.006, -3.826], "HSE06": [-5.111, -3.662]}, "their_places": {"r²SCAN+rVV10": ["K, with 100% and 0% on the layers from the bottom", "K, with 100% and 0% on the layers from the bottom"], "rev-vdW-DF2 with spin–orbit coupling": ["K, with 100% and 0% on the layers from the bottom", "K, with 100% and 0% on the layers from the bottom"], "HSE06": ["K, with 100% and 0% on the layers from the bottom", "K, with 100% and 0% on the layers from the bottom"]}}, "second hollow": {"sites": "AbA CbA", "energy_over_the_first_hollow_meV_per_cell": {"r²SCAN+rVV10": 6.91, "optB86b-vdW": 6.17, "LDA": 9.45, "HSE06-D3(BJ)": 7.8}, "spacing_A": {"r²SCAN+rVV10": 3.498, "rev-vdW-DF2": 3.447, "optB86b-vdW": 3.449, "LDA": 3.371}, "potential's_step_mV": {"r²SCAN+rVV10": 173.6, "rev-vdW-DF2": 189.1, "optB86b-vdW": 187.7, "LDA": 188.0, "HSE06-D3(BJ)": 153.8}, "upward_force_left_on_the_upper_layer_eV_per_A_per_cell": {"HSE06-D3(BJ)": -0.081}, "electrons_moved_up_1e12_per_cm2": {"r²SCAN+rVV10": [-3.83]}, "shear_mode_of_rigid_layers_per_cm": {"r²SCAN+rVV10": 14.3, "rev-vdW-DF2": 14.2, "optB86b-vdW": 14.3, "LDA": 13.7}, "breathing_mode_of_rigid_layers_per_cm": {"r²SCAN+rVV10": 32.6, "rev-vdW-DF2": 33.0, "optB86b-vdW": 33.3, "LDA": 31.2}, "gap_eV": {"r²SCAN+rVV10": 1.121, "rev-vdW-DF2": 1.061, "rev-vdW-DF2 with spin–orbit coupling": 0.927, "optB86b-vdW": 1.071, "LDA": 1.171, "HSE06": 1.443}, "valence_and_conduction_edges_against_the_vacuum_above_eV": {"r²SCAN+rVV10": [-4.932, -3.811], "rev-vdW-DF2": [-4.941, -3.881], "rev-vdW-DF2 with spin–orbit coupling": [-4.809, -3.881], "optB86b-vdW": [-4.892, -3.821], "LDA": [-4.986, -3.815], "HSE06": [-5.084, -3.641]}, "their_places": {"r²SCAN+rVV10": ["K, with 100% and 0% on the layers from the bottom", "K, with 100% and 0% on the layers from the bottom"], "rev-vdW-DF2 with spin–orbit coupling": ["K, with 100% and 0% on the layers from the bottom", "K, with 100% and 0% on the layers from the bottom"], "HSE06": ["K, with 100% and 0% on the layers from the bottom", "K, with 100% and 0% on the layers from the bottom"]}}, "bridge": {"sites": "midway between the hollows", "energy_over_the_first_hollow_meV_per_cell": {"r²SCAN+rVV10": 12.77, "LDA": 13.41, "HSE06-D3(BJ)": 19.69}, "spacing_A": {"r²SCAN+rVV10": 3.577, "LDA": 3.443}, "potential's_step_mV": {"r²SCAN+rVV10": 145.1, "LDA": 159.1, "HSE06-D3(BJ)": 129.4}, "upward_force_left_on_the_upper_layer_eV_per_A_per_cell": {"HSE06-D3(BJ)": -0.081}}, "eclipsed": {"sites": "AbA AcB", "energy_over_the_first_hollow_meV_per_cell": {"r²SCAN+rVV10": 51.26, "optB86b-vdW": 50.5, "LDA": 41.49, "HSE06-D3(BJ)": 80.8}, "spacing_A": {"r²SCAN+rVV10": 3.996, "rev-vdW-DF2": 3.921, "optB86b-vdW": 3.913, "LDA": 3.897}, "potential's_step_mV": {"r²SCAN+rVV10": 82.1, "rev-vdW-DF2": 104.2, "optB86b-vdW": 107.8, "LDA": 78.9, "HSE06-D3(BJ)": 80.9}, "upward_force_left_on_the_upper_layer_eV_per_A_per_cell": {"HSE06-D3(BJ)": -0.069}}}, "sliding_between_the_hollows": {"change_in_the_step_from_the_first_to_the_second_mV": {"r²SCAN+rVV10": 23.1, "rev-vdW-DF2": 21.9, "optB86b-vdW": 21.4, "LDA": 14.6, "HSE06-D3(BJ)": 23.3}, "half_the_change_in_polarisation_pC_per_m": {"r²SCAN+rVV10": 0.102, "rev-vdW-DF2": 0.097, "optB86b-vdW": 0.095, "LDA": 0.065, "HSE06-D3(BJ)": 0.103}, "methods_agree_on_that_change's_sign": "yes", "methods_agree_on_the_lower_hollow": "yes", "barrier_from_the_lower_hollow_meV_per_cell": {"r²SCAN+rVV10": 13.08, "LDA": 14.04}, "barrier_from_the_lower_hollow_meV_per_A2": {"r²SCAN+rVV10": 1.191, "LDA": 1.327}, "barrier_from_the_higher_hollow_meV_per_cell": {"r²SCAN+rVV10": 6.17, "LDA": 4.59}, "largest_shear_stress_out_of_the_lower_hollow_MPa": {"r²SCAN+rVV10": 262.0, "optB86b-vdW": 256.0, "LDA": 287.0}}, "r²SCAN+rVV10_along_the_long_diagonal": {"shift_from_the_eclipsed_stacking_A": [0.0, 1.028, 2.056, 2.57, 3.084, 3.599, 4.113, 5.141], "energy_meV_per_cell": [51.26, 31.64, 0.0, 6.46, 12.77, 11.03, 6.91, 33.03], "spacing_A": [3.996, 3.771, 3.461, 3.514, 3.577, 3.551, 3.498, 3.78], "potential's_step_mV": [82.1, 110.2, 150.5, 145.9, 145.1, 157.7, 173.6, 113.9]}, "r²SCAN+rVV10_structure_in_the_first_hollow": {"cell_A": [[3.0844, -1.7808, 0.0], [3.0844, 1.7808, 0.0], [0.0, 0.0, 24.0]], "fractional_positions": {"Te": "0.0000 0.0000 0.2956; 0.0000 0.0000 0.4446", "Mo": "0.3333 0.3333 0.3701", "Cl": "0.3333 0.3333 0.5888; 0.6667 0.6667 0.7044", "Mg": "0.0000 0.0000 0.6466"}}, "run_times": ["r²SCAN+rVV10 relaxation in VASP, 15 runs (3 to 6 atoms): 29 to 305 s each on 8 vCPUs (AMD EPYC, Intel Xeon).", "r²SCAN+rVV10 relaxation in VASP, 6 runs (6 atoms): 331 to 551 s each on 16 vCPUs (AMD EPYC, Intel Xeon).", "r²SCAN+rVV10 single point and bands in VASP, 2 runs (6 atoms): 147 to 164 s each on 16 vCPUs (AMD EPYC, Intel Xeon).", "r²SCAN+rVV10 single points in VASP, 2 runs (6 atoms): 520 to 524 s each on 8 vCPUs (Intel Xeon).", "rev-vdW-DF2 relaxation in VASP, 18 runs (3 to 6 atoms): 28 to 404 s each on 8 vCPUs (AMD EPYC, Intel Xeon).", "rev-vdW-DF2 single point and bands in VASP, 2 runs (6 atoms): 110 to 140 s each on 8 vCPUs (Intel Xeon).", "rev-vdW-DF2 single point and bands with spin–orbit coupling in VASP, 2 runs (6 atoms): 502 to 601 s each on 16 vCPUs (AMD EPYC, Intel Xeon).", "rev-vdW-DF2 single points in VASP, 2 runs (6 atoms): 190 to 287 s each on 8 vCPUs (AMD EPYC, Intel Xeon).", "optB86b-vdW relaxation in VASP, 18 runs (3 to 6 atoms): 23 to 321 s each on 8 vCPUs (AMD EPYC, Intel Xeon).", "optB86b-vdW single point and bands in VASP, 2 runs (6 atoms): 130 to 206 s each on 8 vCPUs (AMD EPYC, Intel Xeon).", "optB86b-vdW single points in VASP, 2 runs (6 atoms): 222 to 265 s each on 8 vCPUs (AMD EPYC).", "LDA relaxation in VASP, 18 runs (3 to 6 atoms): 13 to 236 s each on 8 vCPUs (AMD EPYC, Intel Xeon).", "LDA single point and bands in VASP, 2 runs (6 atoms): 77 to 79 s each on 8 vCPUs (AMD EPYC, Intel Xeon).", "LDA single points in VASP, 2 runs (6 atoms): 143 to 211 s each on 8 vCPUs (Intel Xeon).", "HSE06-D3(BJ) single point in VASP, 4 runs (6 atoms): 689 to 1,950 s each on 32 vCPUs (AMD EPYC).", "r²SCAN+rVV10 single points with spin in VASP, 2 runs (6 atoms): 244 to 302 s each on 8 vCPUs (AMD EPYC, Intel Xeon).", "r²SCAN+rVV10 single points of the layers, together and alone, in VASP, 2 runs (6 atoms): 199 to 243 s each on 8 vCPUs (AMD EPYC)."]}